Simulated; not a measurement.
{"series": "A free film of tetragonal (P4₂/nmc) HfO2 with (100) faces, 8 layers of cations thick, at its crystal's own lattice, with n × (NH3 taken up) on each face of the cell", "what_changes": "the number n", "about": "These values are gathered from the members' own records, and the series may have further members that aren't given here. A pair of members is compared in the methods that have both. The methods disagree on it if two put it in opposite orders, each by more than any stated margin, and it's otherwise too close to tell if one is within that margin. Signs are counted likewise. A percentage is null where the mean size is within the margin. Agreement between methods doesn't show that they're right.", "quantities": [{"quantity": "the mean surface energy of its two faces, against free NH3 at 0 K, in J/m²", "methods_and_checks": ["Single points, in VASP unless another code is named, on r²SCAN+rVV10 structures that the learned potential PET-MAD searched, at 0 K with static nuclei. One-shot HSE06 is HSE06's energy and levels on r²SCAN+rVV10's orbitals, without self-consistency. r²SCAN+rVV10's adsorption energies of water, with no vibrations, against 10 heats measured on oxides' powders: 39% off on average (our mark is 25%), and 10 are too large in size; the changes between them are 59% off (mark 50%), and 26 of 33 go the right way. This missed our marks. r²SCAN+rVV10's adsorption energies of water and ammonia, with no vibrations, against 6 from thermal desorption off single faces of TiO2 and MgO: 24% off on average (our mark is 25%), and 5 are too large in size; the changes between them are 40% off (mark 50%), and 6 of 6 go the right way. This met our marks. r²SCAN+rVV10's surface energies with water, against 7 measured on powders: 62% off on average (our mark is 25%), and 0 are too large in size; the changes between them are 92% off (mark 50%), and 13 of 17 go the right way. This missed our marks. A search with twice the effort, from another seed, found a lower form, by over 0.02 J/m², in 3 of 34 films with an ending or moved ions that keep their phase. The largest gain was 0.09 J/m², or 8% of their mean surface energy. The records give the forms so found, but a film with no such start may have missed as much."], "members": [{"member": "n = 1", "note": "A film that we count as having left this phase is 0.14 J/m² lower in r²SCAN+rVV10. Any faces with which it leaves its phase are passed over, so its faces needn't be those that it has at other thicknesses.", "r²SCAN+rVV10": 1.224, "r²SCAN": 1.028, "PBEsol": 0.925, "LDA": 0.995, "one-shot HSE06": 0.929}, {"member": "n = 3", "note": "Some of its molecules are on no cation, and its levels depend on how those are turned, so they aren't compared.", "r²SCAN+rVV10": 0.353, "r²SCAN": 0.298, "PBEsol": 0.21, "LDA": 0.011, "one-shot HSE06": 0.34}], "agreement": {"margin": 0.02, "all methods": {"on_each_member's_sign": {"agree": 1, "disagree": 0, "too_close_to_tell": 1}, "on_each_pair's_order": {"agree": 1, "disagree": 0}}, "r²SCAN against r²SCAN+rVV10": {"on_each_member's_sign": {"agree": 2, "disagree": 0}, "on_each_pair's_order": {"agree": 1, "disagree": 0}, "mean_difference": -0.125, "mean_absolute_difference_as_percent_of_the_mean_size": 15.9, "mean_absolute_difference_in_changes_between_members_as_percent_of_their_mean_size": 16.2}, "PBEsol against r²SCAN+rVV10": {"on_each_member's_sign": {"agree": 2, "disagree": 0}, "on_each_pair's_order": {"agree": 1, "disagree": 0}, "mean_difference": -0.221, "mean_absolute_difference_as_percent_of_the_mean_size": 28.0, "mean_absolute_difference_in_changes_between_members_as_percent_of_their_mean_size": 17.9}, "LDA against r²SCAN+rVV10": {"on_each_member's_sign": {"agree": 1, "disagree": 0, "too_close_to_tell": 1}, "on_each_pair's_order": {"agree": 1, "disagree": 0}, "mean_difference": -0.285, "mean_absolute_difference_as_percent_of_the_mean_size": 36.2, "mean_absolute_difference_in_changes_between_members_as_percent_of_their_mean_size": 13.0}, "one-shot HSE06 against r²SCAN+rVV10": {"on_each_member's_sign": {"agree": 2, "disagree": 0}, "on_each_pair's_order": {"agree": 1, "disagree": 0}, "mean_difference": -0.154, "mean_absolute_difference_as_percent_of_the_mean_size": 19.5, "mean_absolute_difference_in_changes_between_members_as_percent_of_their_mean_size": 32.4}}}, {"quantity": "the film's energy over the compound's usual crystal, against free NH3 at 0 K, in meV per cation", "methods_and_checks": ["Single points, in VASP unless another code is named, on r²SCAN+rVV10 structures that the learned potential PET-MAD searched, at 0 K with static nuclei. One-shot HSE06 is HSE06's energy and levels on r²SCAN+rVV10's orbitals, without self-consistency. r²SCAN+rVV10's adsorption energies of water, with no vibrations, against 10 heats measured on oxides' powders: 39% off on average (our mark is 25%), and 10 are too large in size; the changes between them are 59% off (mark 50%), and 26 of 33 go the right way. This missed our marks. r²SCAN+rVV10's adsorption energies of water and ammonia, with no vibrations, against 6 from thermal desorption off single faces of TiO2 and MgO: 24% off on average (our mark is 25%), and 5 are too large in size; the changes between them are 40% off (mark 50%), and 6 of 6 go the right way. This met our marks. r²SCAN+rVV10's surface energies with water, against 7 measured on powders: 62% off on average (our mark is 25%), and 0 are too large in size; the changes between them are 92% off (mark 50%), and 13 of 17 go the right way. This missed our marks. A search with twice the effort, from another seed, found a lower form, by over 0.02 J/m², in 3 of 34 films with an ending or moved ions that keep their phase. The largest gain was 0.09 J/m², or 8% of their mean surface energy. The records give the forms so found, but a film with no such start may have missed as much."], "members": [{"member": "n = 1", "note": "A film that we count as having left this phase is 0.14 J/m² lower in r²SCAN+rVV10. Any faces with which it leaves its phase are passed over, so its faces needn't be those that it has at other thicknesses.", "r²SCAN+rVV10": 478.8, "r²SCAN": 442.5, "PBEsol": 400.2, "LDA": 399.9, "one-shot HSE06": 421.9}, {"member": "n = 3", "note": "Some of its molecules are on no cation, and its levels depend on how those are turned, so they aren't compared.", "r²SCAN+rVV10": 229.0, "r²SCAN": 233.1, "PBEsol": 195.2, "LDA": 117.8, "one-shot HSE06": 253.1}], "agreement": {"margin": 3.0, "all methods": {"on_each_member's_sign": {"agree": 2, "disagree": 0}, "on_each_pair's_order": {"agree": 1, "disagree": 0}}, "r²SCAN against r²SCAN+rVV10": {"on_each_member's_sign": {"agree": 2, "disagree": 0}, "on_each_pair's_order": {"agree": 1, "disagree": 0}, "mean_difference": -16.1, "mean_absolute_difference_as_percent_of_the_mean_size": 5.7, "mean_absolute_difference_in_changes_between_members_as_percent_of_their_mean_size": 16.2}, "PBEsol against r²SCAN+rVV10": {"on_each_member's_sign": {"agree": 2, "disagree": 0}, "on_each_pair's_order": {"agree": 1, "disagree": 0}, "mean_difference": -56.2, "mean_absolute_difference_as_percent_of_the_mean_size": 15.9, "mean_absolute_difference_in_changes_between_members_as_percent_of_their_mean_size": 17.9}, "LDA against r²SCAN+rVV10": {"on_each_member's_sign": {"agree": 2, "disagree": 0}, "on_each_pair's_order": {"agree": 1, "disagree": 0}, "mean_difference": -95.1, "mean_absolute_difference_as_percent_of_the_mean_size": 26.9, "mean_absolute_difference_in_changes_between_members_as_percent_of_their_mean_size": 12.9}, "one-shot HSE06 against r²SCAN+rVV10": {"on_each_member's_sign": {"agree": 2, "disagree": 0}, "on_each_pair's_order": {"agree": 1, "disagree": 0}, "mean_difference": -16.4, "mean_absolute_difference_as_percent_of_the_mean_size": 11.4, "mean_absolute_difference_in_changes_between_members_as_percent_of_their_mean_size": 32.4}}}, {"quantity": "the mean surface stress, in N/m", "methods_and_checks": ["Single points, in VASP unless another code is named, on r²SCAN+rVV10 structures that the learned potential PET-MAD searched, at 0 K with static nuclei. One-shot HSE06 is HSE06's energy and levels on r²SCAN+rVV10's orbitals, without self-consistency. It hasn't been checked against measurements. A search with twice the effort, from another seed, found a lower form, by over 0.02 J/m², in 3 of 34 films with an ending or moved ions that keep their phase. The largest gain was 0.09 J/m², or 8% of their mean surface energy. The records give the forms so found, but a film with no such start may have missed as much."], "members": [{"member": "n = 1", "note": "A film that we count as having left this phase is 0.14 J/m² lower in r²SCAN+rVV10. Any faces with which it leaves its phase are passed over, so its faces needn't be those that it has at other thicknesses.", "r²SCAN+rVV10": -0.51}, {"member": "n = 3", "note": "Some of its molecules are on no cation, and its levels depend on how those are turned, so they aren't compared.", "r²SCAN+rVV10": 1.14}]}]}